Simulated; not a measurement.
{"formula": "TmNiB4", "space_group": "Pbam", "property": "surface energy and work function", "of": {"face": "(2 1 1)", "termination": "TmNiB4, with TmNiB4 at 0.77 Å beneath it as cut"}, "method": {"name": "r²SCAN on a slab", "program": "our DFT code", "known_error": "In our r²SCAN tests, work functions were 0.2 eV too low on average and up to 0.7 (37 faces of 16 crystals), and five elements' mean surface energies within 21% of measurement; compounds' are untested."}, "notes": ["The slab has no spin, so any moment that Ni would take up at the face is left out.", "The surface stress is rough: in our test on one face of a metal, it went from 0.8 to 1.9 N/m with the mesh and the thickness.", "The cut breaks 27.1 Tm–B (2.55 to 2.70 Å), 19.4 Ni–B (2.20 to 2.28 Å), 9.7 Tm–Ni (2.97 to 3.05 Å), 7.8 B–B (1.71 to 1.80 Å), 3.9 Tm–Tm (3.36 Å) and 1.0 Ni–Ni (2.54 Å) bonds per nm², for the two new faces together.", "The slab is bare and stoichiometric. A learned potential (PET-OMat) chose its cut and starting positions, from which r²SCAN relaxed it. A reconstruction may have been missed, and no other thickness was tried.", "The remaining notes are on the crystal's structure and ground state.", "A real form can lie above another if it is made at high pressure or temperature. DFT can also misrank two forms, as r²SCAN puts rutile above anatase, and hcp Co above bcc.", "Tm is calculated as trivalent, with its 4f electrons held in the core, so their moment and levels are left out. Its PAW file is pslibrary's, regenerated with an added f projector that was set by agreement with VASP."], "structure": {"cell": {"a": 5.855, "b": 11.356, "c": 3.364}, "sites": [["Tm", "4g", 0.1271, 0.1502, 0], ["Ni", "4g", 0.1336, 0.4117, 0], ["B", "4h", 0.0217, 0.6914, 0.5], ["B", "4h", 0.1136, 0.5473, 0.5], ["B", "4h", 0.1373, 0.967, 0.5], ["B", "4h", 0.2148, 0.8148, 0.5]], "relaxed_in": "r²SCAN", "starting_structure": "a calculated one from the Materials Project", "slab": {"atoms": 120, "thickness_A": 10.8, "surface_cell": {"a": 8.92, "b": 11.84, "gamma": 77.6}}}, "values": {"surface_energy_J_per_m2": 2.0, "work_function_eV": 4.08, "tensile_surface_stress_averaged_over_directions_N_per_m": 2.6, "outer_atoms_move_out_from_slab_middle_A": {"Tm": 0.01, "B": {"least": -0.19, "greatest": -0.04}, "Ni": -0.2}}, "ground_state": {"method": "r²SCAN", "program": "our DFT code", "energy_above_hull_meV_per_atom": 24, "magnetic_order_without_4f_moments": "none"}, "notes_on_the_results": {"notes": ["The remaining notes are on the crystal's structure and ground state.", "The crystal lies 24 meV per atom above another structure of this formula, one built by analogy with a form of ErNiB₄, in space group I4/mmm."]}, "run_times": {"this_property": ["The learned potential PET-OMat, first guess at the structure, which DFT may not use (24 atoms): 12 s on 4 vCPUs (AMD EPYC).", "The learned potential PET-OMat, screening and relaxations of candidate slabs, 4 runs: from 48 s (at most 112 atoms, 1 face) to 3.5 min (at most 112 atoms, 12 faces) on 16 vCPUs, summing to 7.9 min.", "Our DFT code, r²SCAN relaxation in a fixed cell, 4 runs (cell with vacuum): from 32 s (24 atoms, 77 k-points, 7 steps) to 3.8 min (120 atoms, 20 k-points, 7 steps) on 16 vCPUs (AMD EPYC), summing to 6.1 min.", "Our DFT code, r²SCAN single point, 7 runs: from 24 s (24 atoms, 1,020 k-points) to 2.5 min (120 atoms, 35 k-points, cell with vacuum) on 16 vCPUs (AMD EPYC), summing to 6.4 min.", "Together these used 5.5 vCPU-hours.", "These runs were for 4 cuts of its faces together."]}}